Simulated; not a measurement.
{"formula": "MnAs2O7", "space_group": "P2_1", "property": "Bader charges", "method": {"name": "r²SCAN+U (U = 1.7 eV on Mn), with Bader's analysis of the density", "program": "our DFT code", "known_error": "In our tests on over 100 crystals, our DFT code's and VASP's mean charges of an element differed by 0.01 e in the median, and by about 0.3 e at most, in perchlorates, where our DFT code's match a calculation with all the electrons."}, "notes": ["Sites are numbered by element in the order of the structure's list, and are given only where an element's atoms differ by 0.05 e or more.", "A Bader charge is not an oxidation state: in a salt it's usually smaller, and in an alloy it also counts how the atoms share the space.", "Our own script averages the atoms' charges, and gives any maximum of the density on a bond between two like atoms of a non-metal or metalloid to those atoms.", "The remaining notes are on the crystal's structure and ground state.", "In our tests on oxides, the gap in r²SCAN with a U missed measured ones by 0.5 eV on average, and was about as often too wide as too narrow.", "r²SCAN+U can choose the wrong magnetic order, or give one to a crystal that really has none."], "caution": "The crystal's structure or ground state is in some doubt; see the notes after the results.", "structure": {"cell": {"a": 4.855, "b": 7.86, "c": 7.156, "beta": 105.8}, "sites": [["Mn", "2a", 0.2235, 0, 0.2321], ["As", "2a", 0.2201, 0.7341, 0.5991], ["As", "2a", 0.3948, 0.3258, 0.0047], ["O", "2a", 0.0748, 0.1928, 0.3297], ["O", "2a", 0.1013, 0.8433, 0.393], ["O", "2a", 0.133, 0.4687, 0.9559], ["O", "2a", 0.3061, 0.1219, 0.028], ["O", "2a", 0.3949, 0.8119, 0.1461], ["O", "2a", 0.4126, 0.886, 0.7607], ["O", "2a", 0.4189, 0.5601, 0.5899]], "relaxed_in": "r²SCAN+U (U = 1.7 eV on Mn)", "starting_structure": "a guess, made by putting other elements into another crystal's structure, and relaxing or resizing it with learned potentials"}, "values": {"mean_charges_e": {"Mn": 2.12, "As": 2.86, "O": -1.12}, "charges_of_unlike_sites_e": {"O1": -1.13, "O2": -1.14, "O3": -1.11, "O4": -1.13, "O5": -1.08, "O6": -1.16, "O7": -1.1}, "mean_basin_volumes_Å3": {"Mn": 6.6, "As": 7.7, "O": 15.2}}, "ground_state": {"method": "r²SCAN+U", "program": "our DFT code", "energy_above_hull_meV_per_atom": 15, "magnetic_order": "antiferromagnetic"}, "notes_on_the_results": {"notes": ["The basins leave out 2% of the cell, where the density is under 0.001 electrons per bohr³.", "The remaining notes are on the crystal's structure and ground state.", "The crystal lies 15 meV per atom above another structure of this formula, one from our own calculations in space group P-1."]}, "run_times": {"this_property": ["Our DFT code, r²SCAN+U single point with Bader charges (40 atoms, 72 k-points, spin-polarised): 1.9 min on 16 vCPUs (AMD EPYC)."]}}